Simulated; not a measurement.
{"formula": "SrAu5Si2", "space_group": "Immm", "property": "plasma frequency and Fermi velocity", "method": {"name": "r²SCAN", "program": "The DFT code and BoltzTraP2 26.3.1", "known_error": "In our tests on 28 metals, its plasma frequencies missed the measured ones by 13% in the median and were mostly too high, most of all in the magnets Fe and FeSn, at 1.7 and 2.6 times the measured."}, "notes": ["BoltzTraP2 interpolated the bands from 560 irreducible k-points. The sums over the Fermi surface are at 300 K, without spin–orbit coupling. The plasma frequency is Drude's, unscreened. All electrons are taken to have one mean free path λ, which isn't calculated. Correlations that make electrons heavier are left out."], "values": {"plasma_frequency_eV": 4.83, "rms_fermi_velocity_1e5_m_per_s": 7.72, "resistivity_times_mean_free_path_1e-16_ohm_m2": 17.1, "lowest_plasma_frequency_eV": 4.61, "highest_plasma_frequency_eV": 4.97, "resistivity_times_mean_free_path_along_best_axis_1e-16_ohm_m2": 16.1, "resistivity_times_mean_free_path_along_worst_axis_1e-16_ohm_m2": 18.2}, "structure": {"cell": {"a": 4.391, "b": 7.12, "c": 10.059}, "sites": [["Sr", "2a", 0, 0, 0], ["Au", "2d", 0.5, 0, 0.5], ["Au", "8l", 0, 0.2003, 0.3529], ["Si", "4j", 0.5, 0, 0.2562]], "relaxed_in": "r²SCAN", "starting_structure": "a calculated one from the Open Quantum Materials Database"}, "ground_state": {"method": "r²SCAN", "program": "dft", "energy_above_hull_meV_per_atom": 23, "magnetic_order": "none"}, "notes_on_the_results": {"notes": ["The plasma frequency is 4.97 eV along b, 4.89 along a and 4.61 along c, with a root mean square of 4.83. On their own k-mesh, these sums have 0.29 states per eV and atom at the Fermi level.", "The resistivity times λ is 16.1 × 10⁻¹⁶ Ω m² along b, 17.0 along a and 18.2 along c, with a harmonic mean of 17.1."]}, "run_times": {"this_property": ["r²SCAN single point with band energies (8 atoms, 288 k-points, bands at 98 k-points): 29 s on 4 vCPUs (AMD EPYC).", "r²SCAN single point with band energies, 4 runs (8 atoms, 288 k-points): from 9 s (bands at 200 k-points) to 22 s (bands at 560 k-points) on 16 vCPUs (AMD EPYC), summing to 66 s.", "BoltzTraP2, band interpolation and Boltzmann transport, 3 runs (8 atoms, 5 bands): from 9 s (98 irreducible k-points) to 10 s (560 irreducible k-points) on 4 vCPUs (Intel Xeon), summing to 28 s.", "Together these used 21 vCPU-minutes."]}}